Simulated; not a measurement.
{"formula": "BaHfSi3O9", "space_group": "P-6c2", "property": "point defect", "of": {"defect": "Nb on Hf's site"}, "method": {"name": "DD-RSH-CAM supercell at one k-point, with the atoms held where r²SCAN left them after a search in PBEsol, and corrected for its size", "program": "VASP 6.6.1, with our DFT code for the band gap and the permittivities, and pydefect 0.10.1 for the correction", "known_error": "Seventeen donors' levels were 0.19 eV from measured ones on average, but the six deeper than 0.1 eV were 0.4 off and the worst 1.7."}, "notes": ["Charges from +1 to −3 were calculated, in a supercell of 84 atoms whose images lie 10.0 Å apart. There, at one mean-value k-point, away from Γ, VASP relaxed 18 defect structures with PBEsol, and then, with r²SCAN, the best at each charge that the defect held. A relaxation stops, often at its first step in the second functional, once it is predicted to gain under 4 meV more in the first or 8 meV in the second, and that gain is counted. One that runs out of steps may have up to 50 meV left. The size correction (after Kumagai and Oba) uses a static permittivity of 8.5 to 8.9 by axis.", "The remaining notes are on the crystal's structure and ground state.", "The gap in r²SCAN is typically 20 to 30% too narrow, by our tests."], "caution": "Some of these results are doubtful; see the notes after them.", "values": {"stable_charges": null, "transition_levels": null}, "structure": {"cell": {"a": 6.772, "c": 10.021}, "sites": [["Ba", "2a", 0, 0, 0], ["Hf", "2c", "1/3", "2/3", 0], ["Si", "6k", 0.4443, 0.0529, 0.25], ["O", "6k", 0.4202, 0.2827, 0.25], ["O", "12l", 0.0869, 0.4081, 0.1165]], "relaxed_in": "r²SCAN", "starting_structure": "a calculated one from the Materials Project"}, "ground_state": {"method": "r²SCAN", "program": "our DFT code", "energy_above_hull_meV_per_atom": 0, "magnetic_order": "none"}, "notes_on_the_results": {"notes": ["VASP then ran DD-RSH-CAM on five of the defect's structures and on the perfect cell, with the atoms held. Those are the states that were stable in r²SCAN or might become so, with any other spin that lay lowest in PBEsol but that neither of the two could hold, and the hybrid hasn't tested any other charge. The valence-band top is the perfect cell's highest level, moved by r²SCAN's step from its k-point to the true top, and the gap of 8.8 eV is DD-RSH-CAM's by our DFT code. These values leave out spin–orbit coupling, which hardly changes the ground state's gap. DD-RSH-CAM's share of exact exchange falls from 100% at short range to 36% at long range, which is the inverse of the crystal's electronic permittivity, and is half way between at 0.3 Å. Where a band edge is made of d levels whose shell isn't full, DD-RSH-CAM's gap can be far too wide: by 1 to 3 eV in the monoxides from MnO to NiO (Liu et al., 2020, J. Phys.: Condens. Matter 32, 015502). In our tests it is 0.7 eV too wide in TiO₂, whose shell is empty, and in LiCoO₂, whose cobalt has no moment, it is 6.5 eV where HSE06 gives 4.2.", "Its levels in DD-RSH-CAM aren't settled, since not every run finished soundly.", "Counting from the valence-band top, the study from r²SCAN's energies, in HSE06's gap of 6.5 eV, has (+1/0) at 4.11 eV; (0/−1) at 5.35 eV. That puts (+1/0) 2.37 eV and (0/−1) 1.12 eV below HSE06's conduction-band bottom.", "These further numbers aren't settled. A state at a charge of −3 isn't counted, since a carrier is held only weakly or loosely, and a distortion that wasn't calculated might trap it. If it is counted, then by DD-RSH-CAM's own states, at +1, 0, −1 and −3, (+1/0) lies 3.71 eV below the conduction-band bottom, (0/−1) lies 2.16 eV below the conduction-band bottom and the uncounted state at a charge of −3 misses being stable by 0.45 eV."]}, "run_times": {"this_property": ["Our DFT code, r²SCAN DFPT permittivity and Born charges with their ground state (28 atoms, 48 k-points, further k-points of its own for the field's response): 22 s on 16 vCPUs (AMD EPYC).", "Our DFT code, RPA@r²SCAN dielectric matrix at one q-point with its ground state (28 atoms, 4 k-points, 1,660 empty bands, 150 eV screening cutoff): 65 s on 16 vCPUs (AMD EPYC).", "Our DFT code, DD-RSH-CAM single point (28 atoms, 18 k-points): 81 s on 16 vCPUs (AMD EPYC).", "Our DFT code, DD-RSH-CAM's screened stand-in single point with band energies (28 atoms, 18 k-points, bands at 1 k-point): 77 s on 16 vCPUs (AMD EPYC).", "Our DFT code, r²SCAN single point (28 atoms, 48 k-points): 12 s on 4 vCPUs (AMD EPYC 9R45).", "Our DFT code, HSE06 single point with band energies (28 atoms, 18 k-points, bands at 1 k-point): 69 s on 16 vCPUs (AMD EPYC).", "Our DFT code, r²SCAN single point with band energies (28 atoms, 75 k-points, bands at 4 k-points): 25 s on 4 vCPUs (AMD EPYC).", "Our DFT code, r²SCAN DFPT Γ-point phonons, permittivity and Born charges with their ground state (28 atoms, 48 k-points, further k-points of its own for the field's response): 93 s on 16 vCPUs (AMD EPYC).", "pydefect, finite-size charge corrections, 22 runs: 2 to 3 s each on 4 vCPUs, summing to 47 s.", "Its runs, timed or not, include those on the perfect crystal, and the semilocal search for the defect's structures."]}}